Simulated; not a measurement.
{"formula": "Ba2AuSi3", "space_group": "Fddd", "property": "Bader charges", "method": {"name": "r²SCAN, with Bader's analysis of the density", "program": "our DFT code", "known_error": "In our tests on over 100 crystals, our DFT code's and VASP's mean charges of an element differed by 0.01 e in the median, and by about 0.3 e at most, in perchlorates, where our DFT code's match a calculation with all the electrons."}, "notes": ["Sites are numbered by element in the order of the structure's list, and are given only where an element's atoms differ by 0.05 e or more.", "A Bader charge is not an oxidation state: in a salt it's usually smaller, and in an alloy it also counts how the atoms share the space.", "Our own script averages the atoms' charges, and gives any maximum of the density on a bond between two like atoms of a non-metal or metalloid to those atoms.", "Electrons between the atoms, as in an electride, count as an atom's unless the density has a maximum there.", "The values leave out spin–orbit coupling."], "caution": "The crystal's structure or ground state is in some doubt; see the notes after the results.", "values": {"mean_charges_e": {"Ba": 1.26, "Au": -1.09, "Si": -0.47}, "charges_of_unlike_sites_e": {"Ba1": 1.29, "Ba2": 1.23}, "mean_basin_volumes_Å3": {"Ba": 27.4, "Au": 29.7, "Si": 24.3}}, "structure": {"origin_choice": 2, "cell": {"a": 8.499, "b": 14.725, "c": 20.103}, "sites": [["Ba", "16g", 0.125, 0.125, 0.0005], ["Ba", "16g", 0.125, 0.125, 0.5012], ["Au", "16f", 0.125, 0.2919, 0.125], ["Si", "16f", 0.125, 0.4624, 0.125], ["Si", "32h", 0.1182, 0.2938, 0.8769]], "relaxed_in": "r²SCAN", "starting_structure": "a calculated one from the Alexandria database"}, "ground_state": {"method": "r²SCAN", "program": "our DFT code", "energy_above_hull_meV_per_atom": 0, "magnetic_order": "none"}, "notes_on_the_results": {"notes": ["The remaining notes are on the crystal's structure and ground state.", "The ground state's bands, in r²SCAN, touch or overlap only slightly, and that functional can close a real gap."]}, "run_times": {"this_property": ["Our DFT code, r²SCAN single point with Bader charges (24 atoms, 160 k-points): 43 s on 16 vCPUs (Intel Xeon)."]}}